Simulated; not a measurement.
{"title": "Hydrogen abstraction by a radical, on α-cristobalite SiO₂(101) with 4.9 single silanols per nm²: first GaEt₃ binds at O–H and loses Et as C₂H₆; and in this step the radical OH takes a hydrogen from the grafted group's Et", "sort": "hydrogen abstraction by a radical", "process": "Steps of this sort occur in a plasma's half-cycle of atomic layer deposition. These molecules and this surface are one of many combinations that were calculated for comparison, and need not be a working process.", "equation": "O–GaEt₂* + OH → O–GaEt(CH₂CH₂)* + H₂O", "notation": "A star marks what is bound to the surface. The atoms before a grafted atom count the surface's hydrogens that its ligands have taken, and it may be bonded to more. Et is ethyl.", "surface": "α-cristobalite SiO₂(101) with 4.9 single silanols per nm², carrying the product of O–H* + GaEt₃ → O–GaEt₂* + C₂H₆. Its Ga atom is bonded to one O and one OH of the face's own", "molecules": ["GaEt₃, triethylgallium (TEGa)", "OH, hydroxyl radical"], "series": [{"series": "on α-cristobalite SiO₂(101) with 4.9 single silanols per nm²: first MEt₃ binds at O–H and loses Et as C₂H₆; and in this step the radical OH takes a hydrogen from the grafted group's Et", "what_changes": "the central atom M", "here": "Ga"}, {"series": "on α-cristobalite SiO₂(101) with 4.9 single silanols per nm²: first GaL₃ binds at O–H and loses L as HL; and in this step the radical OH takes a hydrogen from the grafted group's L", "what_changes": "the ligand L", "here": "Et"}, {"series": "on α-cristobalite SiO₂(101) with 4.9 single silanols per nm²: first GaEt₃ binds at O–H and loses Et as C₂H₆; and in this step the radical R takes a hydrogen from the grafted group's Et", "what_changes": "the radical R", "here": "OH"}], "method": {"slab": "The slab was cut from the bulk crystal, with two sheets of tetrahedra. Its lowest layers are held at the bulk's places, and their cut bonds are capped with H. Its top was annealed with the learned potential PET-MAD-S 1.6, and r²SCAN+rVV10 then chose among several forms. The cell has r²SCAN+rVV10's own lattice constants. For this record DFT relaxed all but the 40 held atoms of the slab's 126 (GaSi₃₂C₄H₂₅O₆₄), in a periodic cell of 12.86 by 12.86 Å at 99° (1.63 nm²) that is 25 Å high. Any DFT that went into making the slab beforehand, as for its lattice constants, was done in our DFT code, another plane-wave PAW code.", "dft": "Plane-wave PAW DFT in VASP 6.6.1, with a cutoff of 500 eV, the Γ point alone, Gaussian smearing of 0.01 eV and a dipole correction. Each gas is one molecule in a box, at the same cutoff. The PAW datasets are VASP's C_GW_new, Ga_d, H_GW, O_GW_new and Si, whose projectors are applied in real space on slabs. Structures were converged on r²SCAN+rVV10's own forces, to 0.03 eV/Å unless a doubt says otherwise, by our optimiser, in which a learned potential only chooses the next point. Each energy is then a single point from a fresh start, with its total moment held at a whole number. Where a closed shell on a slab had orbitals that polarise easily, or a narrow gap, a start with opposed moments was tried too, and a triplet if that won, if the gap was narrow or, in r²SCAN+rVV10, if one atom had filled and empty levels close together. A molecule with a small gap was tried at other total moments. Other methods began from r²SCAN+rVV10's moments, and on a slab kept an open shell's total. The lowest state is given, and that search can miss a lower one. The values in HSE06-D3(BJ), rev-vdW-DF2 and RPBE are such single points on r²SCAN+rVV10's structures, and not those methods' own minima or saddles. RPBE has no dispersion term, so can put a state that dispersion binds, as it does a large adsorbed molecule, far too high. Short launches in RPBE start each run, seed its spins, and print the charges of r²SCAN+rVV10's orbitals, which they then hold still. Their energies and forces, of which VASP can warn, aren't used.", "search": "The radical was set down by rule at the 2 most open sites, and the path was sought in DFT from there, with no wider search. Another path, or another reaction altogether, may exist.", "zero_point_terms": "They are harmonic, from the vibrations of 9 atoms at and around the reacting bonds, with all the others held. Each is for r²SCAN+rVV10's own states, and needn't suit a method whose value is between others. DFT's are from central differences of 0.03 Å, which soften the turning of an X–H, so that a free H₂'s or HF's reads up to about 200i cm⁻¹. "}, "known_errors": ["This sort of step hasn't been checked against measurements. Where 17 of our saddles' energies from the gas were set against experiments, mostly for small molecules on silicon and metals, r²SCAN+rVV10 was off by 0.38 eV on average (70% of their mean size), and too low in 16. On the same structures the error was 0.30 eV (55%) in rev-vdW-DF2, 0.28 eV (51%) in RPBE. These checks, and any counts of repeated searches, are from calculations in our DFT code, another code. On our DFT code's structures for 81 cases, VASP's barriers and energies differed from that code's by a mean 0.016 eV in r²SCAN+rVV10 (1.4% of their mean size), by 0.009 eV or less in HSE06-D3(BJ) and RPBE (under 1%), and by 0.031 eV in rev-vdW-DF2 (3%). In the 38 quickest of 64 cases that were repeated whole, r²SCAN+rVV10's values differed by a median 0.013 eV (1%). But three of those searches ended with another path or site, and had values up to fourfold, or 1.5 eV, apart.", "In our DFT code, a finer k-mesh moved barriers and reaction energies by under 0.01 eV on average (under 1%), and by 0.17 eV at most.", "Energies are electronic ones, extrapolated to no smearing, with no zero-point, thermal or entropy terms and no spin–orbit coupling. They hold for this slab and coverage, and the slab's size wasn't varied for this case."], "reacting_bonds": {"site_and_mechanism": "from a CH₃ bonded to one C", "bonds_to_form": ["O127–H116"], "bonds_to_break": ["C113–H116"]}, "outcome": "No barrier was found along this path. DFT followed it downhill to the reacted state. It starts 0.31 eV below the reactants apart, with the gas's nearest atom 1.9 Å from one of the surface's. The path's largest rise is from the path's end to the products apart.", "values": [{"quantity": "barrier from the path's start to its end", "definition": "No saddle was found, in r²SCAN+rVV10. The other methods didn't test that.", "eV": {"r²SCAN+rVV10": 0.0}}, {"quantity": "largest rise", "definition": "Each method's own largest rise from one state to a later one, between the reactants and the products, among the states that it calculated. In r²SCAN+rVV10 it's from the path's end to the products apart.", "eV": {"r²SCAN+rVV10": 0.58, "HSE06-D3(BJ)": 0.55, "rev-vdW-DF2": 0.56, "RPBE": 0.31}, "agreement": "The slab's 3 methods with dispersion span 0.03 eV, or 5% of r²SCAN+rVV10's value.", "zero_point_term_to_add_eV": {"r²SCAN+rVV10": -0.1}}, {"quantity": "reaction energy", "definition": "The energy of the products apart less that of the reactants apart. It's negative where the step releases energy. The surface after was relaxed from this path's end, and may not be in its lowest form.", "eV": {"r²SCAN+rVV10": -1.0, "HSE06-D3(BJ)": -0.94, "rev-vdW-DF2": -1.11, "RPBE": -1.09}, "agreement": "The slab's 3 methods with dispersion agree on the sign, and span 0.17 eV, or 17% of r²SCAN+rVV10's value. RPBE, without dispersion, has the same sign as r²SCAN+rVV10.", "zero_point_term_to_add_eV": {"r²SCAN+rVV10": -0.04}}, {"quantity": "reaction energy before anything leaves", "definition": "The energy of the path's end less that of the reactants apart.", "eV": {"r²SCAN+rVV10": -1.58, "HSE06-D3(BJ)": -1.49, "rev-vdW-DF2": -1.67, "RPBE": -1.4}, "agreement": "The slab's 3 methods with dispersion agree on the sign, and span 0.18 eV, or 11% of r²SCAN+rVV10's value. RPBE, without dispersion, has the same sign as r²SCAN+rVV10.", "zero_point_term_to_add_eV": {"r²SCAN+rVV10": 0.06}}, {"quantity": "desorption energy of what leaves", "definition": "The energy of the products apart less that of the path's end. It includes the surface's relaxation afterwards, and no barrier to it was searched for.", "eV": {"r²SCAN+rVV10": 0.58, "HSE06-D3(BJ)": 0.55, "rev-vdW-DF2": 0.56, "RPBE": 0.31}, "agreement": "The slab's 3 methods with dispersion agree on the sign, and span 0.03 eV, or 5% of r²SCAN+rVV10's value. RPBE, without dispersion, has the same sign as r²SCAN+rVV10.", "zero_point_term_to_add_eV": {"r²SCAN+rVV10": -0.1}}], "notes": ["A separate search over sites and conformers found no product of this equation alone that lies more than 0.05 eV below this path's.", "HSE06-D3(BJ)'s exact exchange is on VASP's coarser grid (PRECFOCK = Fast). "], "states": {"about": "All of these are r²SCAN+rVV10's, unless a key names another method. An atom's number is its place in the cell, and a bonded neighbour is any atom within about 1.3 times the sum of the covalent radii, which at a saddle can be a mere contact. Energies count from the surface before the step, with any arriving gas far away. Stiff vibrations are the harmonic ones above 1300 cm⁻¹, of the atoms around the reacting bonds alone. An atom's moment is that within its Voronoi cell. A slab's gap and edges are those of the whole thin slab at its k-points, surface states and underside included, so they aren't the material's own. Where a molecule has no bound empty level, its LUMO is a state of its box. The dipole is the whole cell's, and is positive where its positive end is on top. Bader's charges are from VASP's smooth valence density, in basins that critic2 found, and in tests lay up to 0.23 e from those of our DFT code (about 6% of Si's, and 10% of H's). ", "in_order": [{"state": "the surface before the step", "is": "a minimum", "lengths_Å": {"C113–H116": 1.09}, "bonded_neighbours_Å": {"C113": "H115 1.09, H117 1.09, H116 1.09, C114 1.53", "H116": "C113 1.09"}, "bader_charges_e": {"C113": 0.11, "H116": 0.0}, "gap_eV": {"r²SCAN+rVV10": 4.67, "HSE06-D3(BJ)": 5.45}, "band_edges_from_the_vacuum_eV": {"r²SCAN+rVV10": {"highest_filled": -6.14, "lowest_empty": -1.47}, "HSE06-D3(BJ)": {"highest_filled": -6.72, "lowest_empty": -1.28}}, "dipole_e_Å": 0.04}, {"state": "the arriving gas", "is": "a molecule of HO", "stiff_vibrations_per_cm": [3693], "bonded_neighbours_Å": {"O127": "H128 0.97"}, "bader_charges_e": {"O127": -0.61}, "moments_muB": {"molecule": 1.0, "O127": 0.95}, "homo_lumo_gap_eV": {"r²SCAN+rVV10": 2.33, "HSE06-D3(BJ)": 4.09}}, {"state": "the path's start", "is": "no minimum, but the point from which DFT's free relaxation began, as a rule placed it", "energy_eV": -0.31, "lengths_Å": {"O127–H116": 1.94, "C113–H116": 1.13}}, {"state": "the path's end", "is": "a minimum", "energy_eV": -1.58, "lengths_Å": {"O127–H116": 0.98, "C113–H116": 2.04}, "bonded_neighbours_Å": {"C113": "H117 1.09, H115 1.09, C114 1.46", "H116": "O127 0.98", "O127": "H128 0.96, H116 0.98"}, "bader_charges_e": {"C113": -0.06, "H116": 0.65, "O127": -1.31}, "moments_muB": {"cell": 1.0, "C113": 0.54}, "gap_eV": {"r²SCAN+rVV10": 2.15, "HSE06-D3(BJ)": 2.81}, "dipole_e_Å": 0.44}, {"state": "the surface after the step", "is": "a minimum", "stiff_vibrations_per_cm": [1424, 1459, 3037, 3107, 3127, 3228], "bonded_neighbours_Å": {"C113": "H117 1.08, H115 1.08, C114 1.46"}, "bader_charges_e": {"C113": -0.1}, "moments_muB": {"cell": 1.0, "C113": 0.64}, "gap_eV": {"r²SCAN+rVV10": 2.38, "HSE06-D3(BJ)": 3.0}, "band_edges_from_the_vacuum_eV": {"r²SCAN+rVV10": {"highest_filled": -4.21, "lowest_empty": -1.82}, "HSE06-D3(BJ)": {"highest_filled": -4.64, "lowest_empty": -1.64}}, "dipole_e_Å": 0.02}, {"state": "the leaving gas", "is": "a molecule of H₂O", "lengths_Å": {"O127–H116": 0.96}, "stiff_vibrations_per_cm": [1637, 3784, 3887], "bonded_neighbours_Å": {"H116": "O127 0.96", "O127": "H116 0.96, H128 0.96"}, "bader_charges_e": {"H116": 0.62, "O127": -1.25}, "homo_lumo_gap_eV": {"r²SCAN+rVV10": 7.19, "HSE06-D3(BJ)": 7.96}}]}, "structures": {"about": "Positions in Å of the reacting groups and the atoms that hold them, with the vacuum along +z. The slab is periodic in its plane, so two bonded atoms may be printed a cell apart. The minima and saddles are r²SCAN+rVV10's.", "the path's start": "C113 1.39 8.61 16.17; C114 2.72 9.18 15.70; H115 0.62 8.65 15.40; H116 1.50 7.52 16.44; H117 1.01 9.11 17.07; O127 1.17 5.66 16.86; H128 0.97 5.62 17.81", "the path's end": "C113 1.23 9.04 15.92; C114 2.63 9.35 15.65; H115 0.53 8.92 15.09; H116 1.25 6.99 16.02; H117 0.79 9.27 16.89; O127 1.19 6.01 16.05; H128 1.05 5.80 16.98"}, "run_times": ["search for the lowest product with the learned potential PET-MAD and D3(BJ), 2 runs (128 to 134 atoms): 387 to 920 s each on 16 vCPUs (AMD EPYC).", "first guesses at the step's saddles with the learned potential PET-MAD and D3(BJ) (134 atoms): 637 s on 16 vCPUs (AMD EPYC).", "relaxations with a learned potential, and not DFT (126 atoms): 57 s on one shared H100.", "checks of the proposed structures with the learned potential PET-MAD and D3(BJ) (134 atoms): 56 s on 8 vCPUs (AMD EPYC).", "r²SCAN+rVV10 relaxation in VASP, with the learned potential PET-MAD choosing the steps, 11 runs (112 to 126 atoms): 327 to 3,856 s each on 32 vCPUs (AMD EPYC, Intel Xeon).", "r²SCAN+rVV10 single point in VASP, after a rough start in RPBE, 13 runs (112 to 128 atoms): 256 to 1,372 s each on 32 vCPUs (AMD EPYC, Intel Xeon).", "r²SCAN+rVV10 relaxation of a molecule in VASP, with the learned potential PET-MAD choosing the steps, 4 runs (2 to 22 atoms): 121 to 7,018 s each on 8 vCPUs (AMD EPYC).", "r²SCAN+rVV10 single point of a molecule in VASP, after a rough start in RPBE, 3 runs (2 to 22 atoms): 106 to 327 s each on 8 vCPUs (AMD EPYC).", "r²SCAN+rVV10 search for saddles and their ends in VASP, with the learned potential PET-MAD choosing the steps (128 atoms): 60,830 s on 32 vCPUs (AMD EPYC).", "rev-vdW-DF2 single point of a molecule in VASP, after a rough start in RPBE, 2 runs (2 to 3 atoms): 110 to 171 s each on 8 vCPUs (AMD EPYC).", "RPBE single point of a molecule in VASP, after a rough start in RPBE, 2 runs (2 to 3 atoms): 13 to 95 s each on 8 vCPUs (AMD EPYC).", "HSE06-D3(BJ) single point of a molecule in VASP, after a rough start in RPBE, 2 runs (2 to 3 atoms): 22 to 84 s each on 8 vCPUs (AMD EPYC).", "rev-vdW-DF2 single point in VASP, after a rough start in RPBE, 3 runs (125 to 128 atoms): 353 to 532 s each on 16 vCPUs (AMD EPYC, Intel Xeon).", "RPBE single point in VASP, after a rough start in RPBE, 3 runs (125 to 128 atoms): 205 to 552 s each on 16 vCPUs (AMD EPYC).", "HSE06-D3(BJ) single point in VASP, after a rough start in RPBE, 3 runs (125 to 128 atoms): 555 to 985 s each on 32 vCPUs (AMD EPYC, Intel Xeon).", "r²SCAN+rVV10 force constants by finite differences in VASP, 3 runs (125 to 128 atoms): 3,421 to 7,928 s each on 32 vCPUs (Intel Xeon).", "r²SCAN+rVV10 force constants by finite differences in VASP, 2 runs (2 to 3 atoms): 963 to 981 s each on 8 vCPUs (AMD EPYC, Intel Xeon)."]}